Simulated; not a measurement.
{"material": "amorphous Sb₄₅Ge₁₉S₃₆", "nominal_atomic_percent": {"Ge": 19.0, "S": 36.0, "Sb": 45.0}, "how_its_cells_were_made": "A learned potential (a NEP) cooled 6 melts of about 100 atoms (starting temperature 1200 K) at 0.7 K/ps, under 0.3 GPa, and another, PET-MAD, annealed them. VASP, in r²SCAN+rVV10 without spin, then relaxed each glass's atoms and volume at 0 K. The melts were cooled under a load, which was chosen to bring six trial glasses near their measured densities. So fast a quench leaves more disorder than a real glass has, and the composition may really crystallise or unmix.", "cell": "Number 1 of 6. One cell's values scatter about the glass's.", "atoms_in_the_cell": {"Ge": 19, "S": 35, "Sb": 44}, "structure": {"method": "A learned potential's quench, last relaxed in r²SCAN+rVV10 by our DFT code.", "cubic_cell_side_angstrom": 13.957, "positions_angstrom": {"Ge": [[8.2, 12.13, 6.52], [5.46, 5.33, 1.85], [11.19, 5.08, 2.91], [2.76, 1.58, 0.91], [8.88, 10.05, 4.84], [10.1, 2.89, 12.57], [3.94, 13.69, 11.13], [12.0, 8.78, 5.07], [13.09, 8.36, 1.9], [7.79, 11.99, 1.87], [9.38, 11.18, 9.2], [0.89, 0.2, 10.54], [11.53, 3.57, 6.93], [8.3, 2.28, 7.15], [11.53, 0.47, 11.12], [0.13, 5.17, 0.33], [9.36, 7.2, 9.34], [5.52, 11.03, 13.31], [2.65, 13.61, 13.28]], "S": [[11.3, 12.43, 12.12], [9.58, 1.45, 10.65], [9.44, 10.95, 0.89], [6.37, 10.35, 2.44], [3.24, 9.03, 11.75], [11.07, 10.84, 4.2], [11.24, 7.61, 3.0], [7.42, 2.63, 5.12], [3.39, 11.63, 0.35], [7.49, 10.6, 8.2], [11.81, 5.02, 0.44], [7.22, 0.63, 8.19], [10.32, 12.35, 7.59], [11.13, 2.01, 2.87], [12.36, 2.17, 12.32], [6.39, 13.08, 0.44], [8.0, 4.14, 8.32], [5.54, 12.14, 11.18], [5.15, 12.46, 5.45], [10.38, 1.63, 6.9], [8.96, 5.01, 2.23], [9.98, 8.65, 6.29], [0.16, 13.76, 2.98], [10.58, 5.26, 5.77], [3.38, 4.83, 2.6], [4.5, 7.01, 4.81], [12.2, 9.49, 0.21], [0.05, 10.08, 2.94], [0.52, 13.31, 12.64], [0.72, 6.83, 1.82], [3.86, 2.97, 13.4], [2.41, 12.69, 9.77], [9.5, 0.72, 0.05], [12.92, 0.13, 9.36], [8.52, 13.35, 3.45]], "Sb": [[0.66, 2.98, 1.87], [0.1, 6.08, 11.66], [7.31, 4.36, 12.12], [4.04, 9.43, 8.05], [7.97, 6.91, 13.31], [11.94, 11.38, 1.88], [12.66, 4.27, 9.23], [4.6, 2.18, 10.21], [5.5, 10.02, 5.57], [5.25, 7.57, 0.45], [7.66, 0.18, 12.34], [3.28, 3.04, 4.3], [0.74, 6.32, 5.88], [1.02, 8.04, 9.7], [13.52, 10.52, 9.7], [13.75, 3.1, 5.5], [5.4, 3.61, 6.16], [12.84, 6.88, 8.06], [3.5, 6.63, 12.36], [2.24, 9.42, 0.04], [8.57, 6.27, 6.92], [1.79, 9.04, 6.36], [8.27, 8.6, 2.54], [2.37, 5.49, 8.05], [8.76, 1.58, 2.27], [5.45, 5.77, 10.43], [8.99, 11.64, 11.78], [7.21, 6.07, 3.75], [1.74, 2.72, 10.35], [4.82, 1.08, 7.54], [13.05, 0.24, 5.13], [4.9, 6.77, 7.31], [11.36, 6.95, 12.55], [7.19, 8.08, 10.77], [13.65, 10.9, 6.8], [4.47, 0.89, 2.87], [1.44, 13.31, 6.52], [12.68, 0.97, 1.19], [6.07, 3.12, 0.45], [10.97, 9.17, 10.18], [3.05, 12.59, 4.16], [1.91, 2.61, 7.45], [10.31, 5.07, 10.63], [3.32, 9.12, 3.94]]}}, "density": {"method": "The volume that VASP's r²SCAN+rVV10 gave after the learned potential's quench.", "known_error": "It was about 4% under the measured density in 32 chalcogenide glasses and films.", "g_per_cm3": 4.8}, "thermal_conductivity": {"method": "Calculated by the harmonic theory of Allen and Feldman, in r²SCAN+rVV10 without spin, by our plane-wave PAW DFT code. That relaxed the cell's atoms again at its volume, to 0.003 eV/Å, and found its force constants by perturbation theory, at 300 eV and Γ. They were interpolated to 4×4×4 wavevectors. The long-ranged forces of the Born charges are left out in this cell, where the filled and empty levels at that k-point, which may be a defect's, lie within 0.5 eV, and the levels there are smeared by 0.05 eV. A mode's diffusivity sums its couplings to the others by the heat flux, and we gave that sum's delta function a Gaussian's standard deviation of 0.46 meV, which is four spacings of the lower half of the modes. The modes have Bose–Einstein statistics, and the structure is frozen at every temperature. Anharmonicity, the long free paths of sound waves, any electrons' heat and a film's interfaces are left out.", "known_error": "It usually reads low, and it failed its check on changes. For about 35 chalcogenide glasses and films at room temperature, it gave a median of about 0.75 of the measured value, and 0.6 to 1.15 for eight in ten. Most bulk selenides read about 0.7, as did Ge₂Sb₂Te₅, the best-measured film, while one laboratory's films and two Te-rich glasses mostly read high. It followed the changes among bulk Ge–Ga–Se glasses, but among like tellurides it did worse than assuming none. Other temperatures are unchecked, and many such glasses soften or crystallise below 600 K.", "at_300_k_w_per_m_k": 0.163, "along_x_y_and_z_at_300_k_w_per_m_k": [0.169, 0.164, 0.156], "by_temperature_w_per_m_k": {"100 K": 0.146, "150 K": 0.156, "200 K": 0.16, "250 K": 0.162, "300 K": 0.163, "400 K": 0.164, "500 K": 0.165, "600 K": 0.165}, "notes_on_the_results": {"cautions": ["It had an imaginary mode of 5.8 cm⁻¹ at Γ, and was pushed along that and relaxed again."]}}, "run_times": ["r²SCAN+rVV10 relaxation, perturbation theory and Allen–Feldman sums in our DFT code (98 atoms): 1,492 s on 16 vCPUs (AMD EPYC)."]}